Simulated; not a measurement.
{"formula": "TiBrCl2", "space_group": "Amm2", "property": "orbital make-up of the electronic states", "method": {"name": "r²SCAN+U+rVV10 (U = 1.4 eV on Ti), with Löwdin's projections of the states", "program": "our DFT code", "known_error": "In our tests on eleven compounds of Cr to Ni, VASP's U, which acts on other orbitals than our DFT code's, gave the d states 1 to 9 points more of the valence edge, in one made the lowest empty state another band's, and moved the d states' centre up by up to 0.4 eV and the anion's p down by up to 0.6 in the five where those were compared, while another choice of orbitals often changes a share by 10 to 60% of itself."}, "notes": ["Our DFT code projects the states on free atoms' orbitals, made orthogonal by Löwdin's method, and our own script averages over energy, so counts and shares are approximate.", "A shell's centre is the mean energy of the middle 80% of its filled states, over all its element's atoms, and its marks are the means around their 10% and 90% points. Its count includes its share of the bonds, so a formally empty shell has one too.", "Energies are from the valence-band top, and states are counted down to −17 eV. A shell may have gaps between its marks, so its centre is a mean and needn't be a level. Weight in a distant band can pull a mark far out, and the centre too.", "The U lowers the filled states of the shell that it acts on and raises the empty ones, so these figures depend on its size.", "The shares of the highest filled and the lowest empty state are means over any states that are degenerate with them. Those within 0.3 eV can differ, since a flatter band nearby can outweigh that state.", "The rest of the states lies in shells that aren't named, such as most elements' outer s, or in no orbital, as between the atoms. Most metals' empty p shells aren't projected on, so their neighbours' counts and shares take in part of that weight.", "These states are calculated without spin–orbit coupling, which would split Br 4p.", "The remaining notes are on the crystal's structure and ground state.", "In our tests on five chlorides and bromides, the gap in r²SCAN with a U was up to 1.5 eV too narrow.", "r²SCAN+U+rVV10 can choose the wrong magnetic order, or give one to a crystal that really has none.", "A U can give moments to a compound with one d electron that really has none, as it does the metal SrVO₃, and VO₂, whose ions really pair."], "caution": "The crystal's structure or ground state is in some doubt; see the notes after the results.", "values": {"filled_shells": {"Ti 3d": {"electrons_per_atom": 2.5, "centre_eV": -2.71, "lower_mark_eV": null, "upper_mark_eV": -0.2}, "Br 4p": {"electrons_per_atom": 5.3, "centre_eV": -2.67, "lower_mark_eV": -4.3, "upper_mark_eV": -1.4}, "Cl 3p": {"electrons_per_atom": 5.4, "centre_eV": -3.41, "lower_mark_eV": -4.7, "upper_mark_eV": -2.0}}, "shares_within_0.3_eV_of_the_valence_band_top_percent": {"Ti 3d": 72, "Cl 3p": 16, "Br 4p": 11, "the rest": 1}, "shares_within_0.3_eV_of_the_conduction_band_bottom_percent": {"Ti 3d": 86, "Cl 3p": 8, "Br 4p": 4, "the rest": 2}, "shares_of_the_highest_filled_state_percent": {"Ti 3d": 70, "Cl 3p": 17, "Br 4p": 12, "the rest": 1}, "shares_of_the_lowest_empty_state_percent": {"Ti 3d": 87, "Cl 3p": 8, "Br 4p": 3, "the rest": 2}}, "structure": {"cell": {"a": 5.979, "b": 11.156, "c": 6.292}, "sites": [["Ti", "4c", 0.2531, 0, 0], ["Br", "4d", 0, 0.1608, 0.1679], ["Cl", "2a", 0, 0, 0.6976], ["Cl", "2b", 0.5, 0, 0.3057], ["Cl", "4e", 0.5, 0.1492, 0.8431]], "relaxed_in": "r²SCAN+U+rVV10 (U = 1.4 eV on Ti)", "starting_structure": "a calculated one from the Open Quantum Materials Database"}, "ground_state": {"method": "r²SCAN+U+rVV10", "program": "our DFT code", "energy_above_hull_meV_per_atom": 31, "magnetic_order": "antiferromagnetic"}, "notes_on_the_results": {"notes": ["Part of Ti 3d lies far down, among the s bands, which pull its lower mark down to −7.3 eV, so that isn't given as a value.", "The remaining notes are on the crystal's structure and ground state.", "The electrons with a U may settle in several states, and this is the lowest that a search found in this cell."]}, "run_times": {"this_property": ["Our DFT code, r²SCAN+U+rVV10 single point with density of states (8 atoms, 5×5×5 k-mesh, 10×10×10 k-mesh for the density of states, spin-polarised): 47 s on 16 vCPUs (AMD EPYC)."]}}